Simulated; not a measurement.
{"formula": "SrB2TeO6", "space_group": "R-3", "property": "orbital make-up of the electronic states", "method": {"name": "r²SCAN, with Löwdin's projections of the states", "program": "our DFT code", "known_error": "In our tests on 61 crystals, our DFT code and VASP agreed within 0.05 eV on a centre and 1 point on a share nine times in ten, but another choice of orbitals often changes a share by 10 to 60% of itself, and typically moves a centre by 0.1 eV, or by 0.3 for an early metal's d and 0.7 for a metal's p."}, "notes": ["Our DFT code projects the states on free atoms' orbitals, made orthogonal by Löwdin's method, and our own script averages over energy, so counts and shares are approximate.", "A shell's centre is the mean energy of the middle 80% of its filled states, over all its element's atoms, and its marks are the means around their 10% and 90% points. Its count includes its share of the bonds, so a formally empty shell has one too.", "What a shell has below the lowest energy that is counted, as in the 2s bands of N, O and F, is left out, so its count can be short.", "Energies are from the valence-band top, and states are counted down to −12 eV, or −17 for Te 5s. A shell may have gaps between its marks, so its centre is a mean and needn't be a level. Weight in a distant band can pull a mark far out, and the centre too.", "The shares of the highest filled and the lowest empty state are means over any states that are degenerate with them. Those within 0.3 eV can differ, since a flatter band nearby can outweigh that state.", "The rest of the states lies in shells that aren't named, such as most elements' outer s, or in no orbital, as between the atoms. Most metals' empty p shells aren't projected on, so their neighbours' counts and shares take in part of that weight.", "The empty d shell of Sr is projected on for the shares, and not for the counts.", "The d shell of Sr is wide enough to take in part of the neighbours' states, so its weight in the filled states can be too high.", "These states are calculated without spin–orbit coupling, which would split Te 5p.", "The remaining notes are on the crystal's structure and ground state.", "The gap in r²SCAN is typically 20 to 30% too narrow, by our tests.", "With spin–orbit coupling a gap in r²SCAN is usually too narrow, so it needn't be nearer the real one than the gap without."], "structure": {"cell": {"a": 5.049, "c": 17.365}, "sites": [["Sr", "3a", 0, 0, 0], ["B", "6c", 0, 0, 0.2394], ["Te", "3b", 0, 0, 0.5], ["O", "18f", 0.0322, 0.2876, 0.2418]], "relaxed_in": "r²SCAN", "starting_structure": "a calculated one from the Open Quantum Materials Database"}, "values": {"filled_shells": {"B 2p": {"electrons_per_atom": 1.0, "centre_eV": -5.42, "lower_mark_eV": -7.2, "upper_mark_eV": -3.3}, "Te 5s": {"electrons_per_atom": 1.8, "centre_eV": -8.84, "lower_mark_eV": -12.1, "upper_mark_eV": -0.1}, "Te 5p": {"electrons_per_atom": 1.7, "centre_eV": -6.42, "lower_mark_eV": -8.0, "upper_mark_eV": -3.3}, "O 2p": {"electrons_per_atom": 5.0, "centre_eV": -3.92, "lower_mark_eV": -7.2, "upper_mark_eV": -1.7}}, "shares_within_0.3_eV_of_the_valence_band_top_percent": {"O 2p": 71, "Te 5s": 21, "B 2p": 2, "Sr 4d": 2, "the rest": 5}, "shares_within_0.3_eV_of_the_conduction_band_bottom_percent": {"Te 5p": 55, "O 2p": 14, "B 2p": 10, "Sr 4d": 8, "the rest": 13}, "shares_of_the_highest_filled_state_percent": {"O 2p": 72, "Te 5s": 22, "B 2p": 2, "the rest": 4}, "shares_of_the_lowest_empty_state_percent": {"Te 5p": 53, "Sr 4d": 12, "O 2p": 11, "B 2p": 10, "the rest": 14}}, "ground_state": {"method": "r²SCAN", "program": "our DFT code", "energy_above_hull_meV_per_atom": 135, "magnetic_order": "none"}, "run_times": {"this_property": ["Our DFT code, r²SCAN single point with density of states, 2 runs (10 atoms, 6×6×6 k-mesh, 13×13×13 k-mesh for the density of states): 14 s each on 16 vCPUs (AMD EPYC).", "Of these, the runs added for the analysis of the shells (methods run: r²SCAN) used 3.7 vCPU-minutes.", "Of these, the runs added for the analysis of the band edges (methods run: r²SCAN) used 3.7 vCPU-minutes.", "A calculation may also rest on runs that weren't added for it."]}}